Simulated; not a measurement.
{"formula": "CaMg14CoO16", "space_group": "P4/mmm", "property": "lattice thermal conductivity", "of": {"temperature_K": 600}, "method": {"name": "the phonons' Boltzmann equation with three-phonon, four-phonon and isotope scattering but none by spins, and wave-like tunnelling between branches, on forces from r²SCAN+U", "program": "The DFT code, phono3py 4.13 and FourPhonon 1.3, with our own scripts for the force constants", "known_error": "In our test of r²SCAN near 300 K on 44 crystals that are bonded in three dimensions, it lay typically 13% above single crystals' measured values and 50% above polycrystals', and one in ten was off by a factor of 2. None of those was a metal or a magnet, or held hydrogen."}, "notes": ["Ca and Mg are ordered here on sites with like surroundings, over which a real sample may mix them at random. The conductivity is the ordered model's. Scattering by disorder is left out, so the disordered alloy's may be several times lower, above all where it mixes unlike masses.", "The conductivity is a mean over directions, for the perfect lattice as it is at 0 K, whether or not that survives to this temperature.", "The force constants were fitted to the forces in 22 randomly displaced supercells, with Born charges found by perturbation theory with PBEsol+U, on the crystal as relaxed in that, with a U of 3.32 eV on Co.", "The strongest bonds set the cubic forces' share, which says little of a loosely held atom.", "The carriers' medians are weighted by the heat that each mode carries, and that of the free path needn't be the product of the other two. These medians follow whichever modes still carry the heat, so more scattering can raise them.", "Branches are counted from the lowest at each wavevector.", "The phonons' mesh has 175 wavevectors, and a listed mode's share of the heat is that of all its equivalent wavevectors together. The modes nearest Γ also stand for the longer waves that the mesh misses, so their shares, and those of the lowest frequencies, depend on the mesh.", "Tunnelling between branches is in the conductivity, and is left out of the shares of the heat and of the medians.", "This cell is nearly made up of copies of a smaller one, whose branches it folds together, so tunnelling's share isn't settled. In our test, on structures that a learned potential relaxed and with its forces, practically pure MgO, Si and AlN in cells of 16 to 64 atoms got 11 to 25% less conductivity than in their own cells, and up to 22% of it counted as tunnelling, against under 1%.", "An element's sites are numbered in the order in which the structure lists them.", "The heat capacity and the diffusivity too are the vibrations' alone.", "Wavevectors q are in the reciprocal axes of the conventional cell.", "The remaining notes are on the crystal's structure and ground state.", "In our tests on oxides, the gap in r²SCAN with a U missed measured ones by 0.5 eV on average, and was about as often too wide as too narrow.", "r²SCAN+U can choose the wrong magnetic order, or give one to a crystal that really has none."], "values": {"conductivity_W_per_m_K": 10, "conductivity_by_axis_W_per_m_K": {"a": 10, "b": 10, "c": 9.5}, "isotopically_pure_conductivity_W_per_m_K": 10, "conductivity_in_100_nm_grains_W_per_m_K": 6.3, "conductivity_by_axis_within_one_100_nm_grain_W_per_m_K": {"a": 6.2, "b": 6.2, "c": 6.5}, "frequency_below_which_heat_is_carried_in_100_nm_grains_cm-1": {"50%": 135, "90%": 353}, "percent_of_heat_by_the_lowest_three_branches_in_100_nm_grains": 59, "lattice_thermal_diffusivity_mm2_per_s": 2.5, "isochoric_heat_capacity_MJ_per_m3_K": 3.98, "heat_carriers": {"median_free_path_nm": 67, "median_speed_km_per_s": 5.8, "median_lifetime_ps": 12, "percent_of_heat_capacity_that_carries_half_the_heat": 0.26}, "frequency_below_which_heat_is_carried_cm-1": {"50%": 89, "90%": 264}, "percent_of_heat_by_frequency_cm-1": {"0 to 50": 22, "50 to 100": 32, "100 to 150": 21, "150 to 200": 9, "200 to 250": 4, "250 to 300": 4, "300 to 350": 2, "350 to 400": 2, "over 400": 4}, "percent_of_heat_by_branch": {"1": 23, "2": 43, "3": 9, "4": 5, "5": 3, "6": 1, "7 to 96": 16}, "modes_that_carry_the_most_heat": [{"branch": 1, "at": "q = (1/5, 0, 0)", "equivalent_wavevectors": 4, "frequency_cm-1": 47, "speed_km_per_s": 5.9, "lifetime_ps": 62, "percent_of_heat": 12.1}, {"branch": 2, "at": "q = (1/5, 0, 0)", "equivalent_wavevectors": 4, "frequency_cm-1": 48, "speed_km_per_s": 6.0, "lifetime_ps": 52, "percent_of_heat": 10.4}, {"branch": 2, "at": "q = (1/5, 0, 1/7)", "equivalent_wavevectors": 8, "frequency_cm-1": 82, "speed_km_per_s": 5.9, "lifetime_ps": 18, "percent_of_heat": 8.2}, {"branch": 2, "at": "q = (1/5, 1/5, 0)", "equivalent_wavevectors": 4, "frequency_cm-1": 67, "speed_km_per_s": 6.0, "lifetime_ps": 32, "percent_of_heat": 5.9}, {"branch": 1, "at": "q = (0, 0, 1/7)", "equivalent_wavevectors": 2, "frequency_cm-1": 67, "speed_km_per_s": 5.8, "lifetime_ps": 30, "percent_of_heat": 4.4}, {"branch": 2, "at": "q = (0, 0, 1/7)", "equivalent_wavevectors": 2, "frequency_cm-1": 67, "speed_km_per_s": 5.8, "lifetime_ps": 30, "percent_of_heat": 4.4}, {"branch": 2, "at": "q = (2/5, 1/5, 0)", "equivalent_wavevectors": 8, "frequency_cm-1": 104, "speed_km_per_s": 5.6, "lifetime_ps": 12, "percent_of_heat": 3.4}, {"branch": 2, "at": "q = (2/5, 0, 1/7)", "equivalent_wavevectors": 8, "frequency_cm-1": 115, "speed_km_per_s": 5.7, "lifetime_ps": 9.7, "percent_of_heat": 2.8}], "heat_capacity_weighted_anharmonic_linewidth_percent_of_frequency": 2.8, "that_linewidth_without_four_phonon_scattering_percent": 1.8, "cubic_forces_at_classical_thermal_displacements_percent_of_harmonic": 18, "four_phonon_percent_of_heat_carrying_phonons_scattering": 8, "tunnelling_percent_of_conductivity": null}, "structure": {"cell": {"a": 8.498, "c": 4.273}, "sites": [["Ca", "1a", 0, 0, 0], ["Mg", "2f", 0, 0.5, 0], ["Mg", "4j", 0.2535, 0.2535, 0], ["Mg", "4m", 0.256, 0, 0.5], ["Mg", "4o", 0.2509, 0.5, 0.5], ["Co", "1c", 0.5, 0.5, 0], ["O", "1b", 0, 0, 0.5], ["O", "1d", 0.5, 0.5, 0.5], ["O", "2e", 0, 0.5, 0.5], ["O", "4k", 0.2505, 0.2505, 0.5], ["O", "4l", 0.2636, 0, 0], ["O", "4n", 0.2496, 0.5, 0]], "relaxed_in": "r²SCAN+U (U = 2.3 eV on Co)", "starting_structure": "a calculated one from the Materials Project"}, "ground_state": {"method": "r²SCAN+U", "program": "dft", "energy_above_hull_meV_per_atom": 37, "magnetic_order": "antiferromagnetic"}, "notes_on_the_results": {"notes": ["The forces are those of the antiferromagnetic state that was calculated, at 0 K. Its spins or orbitals then have less symmetry than the crystal, so the fit averages the force constants over their domains, and misses the harmonic forces by 1.3%. Heat that the spins carry is left out, and so is their scattering of phonons. That scattering would lower the lattice's part, above all where the spins are disordered. In our test at 300 K, MnF₂, MnO and MnTe, and NiO and Fe₂O₃ with a U, came out at 0.7 to 1.4 times their measured conductivities, but Cr₂O₃ at 3.4 times.", "The conductivity would be 11% higher without four-phonon scattering, and unchanged in the relaxation-time approximation.", "Our own correction for the longest sound waves, which phono3py's mesh samples poorly, gives 17% of the conductivity.", "The grains' walls are taken to scatter every phonon. The conductivity in grains includes 1.6 W/(m K) of tunnelling, which was calculated again with the walls' scattering added to the modes' widths. The values by axis within one grain include tunnelling.", "Tunnelling isn't calculated again for the mean values without four-phonon scattering and with one isotope of each element, but is held at 1.6 W/(m K).", "By the fitted force constants, the lowest optical mode at Γ is 166 cm⁻¹, moving the atoms mostly along c, with 51% of its kinetic energy on Co, 18% on Ca, 16% on Mg (11% on Mg3) and 15% on O; and the lowest mode of the waves that double the cell, at X, is 110 cm⁻¹, moving the atoms mostly along c, with 44% of its kinetic energy on Mg (20% on Mg4 and 13% on Mg2), 32% on O (12% on O6) and 24% on Co. A mode can be low because its atoms are heavy, so these shares needn't show which atom is held most loosely.", "A separate calculation of its harmonic spectrum, by frozen waves, found no imaginary mode at its own wavevectors."]}, "run_times": {"this_property": ["Drawing of randomly displaced supercells: 7 s on 4 vCPUs (AMD EPYC).", "r²SCAN+U single point, 26 runs (spin-polarised): from 63 s (192 atoms, 2 k-points) to 59 min (320 atoms, 4 k-points) on 16 vCPUs, summing to 3.3 h.", "PBEsol+U single point, 2 runs (64 atoms, 16 k-points, spin-polarised): 30 to 31 s each on 16 vCPUs (Intel Xeon).", "PBEsol+U search for the lowest filling of the orbitals (64 atoms, 4 k-points, spin-polarised, light settings): 2.1 min on 16 vCPUs (Intel Xeon).", "PBEsol+U relaxation, 2 runs (64 atoms, spin-polarised): 23 s (16 k-points, 5 steps) and 84 s (54 k-points, 2 steps) on 16 vCPUs.", "PBEsol+U single point with band energies, 2 runs (64 atoms, 54 k-points, spin-polarised): 38 s (bands at 16 k-points) and 2.5 min (bands at 48 k-points) on 16 vCPUs (Intel Xeon).", "PBEsol+U DFPT permittivity and Born charges with their ground state (64 atoms, 32 k-points, further k-points of its own for the field's response, spin-polarised): 4.6 min on 16 vCPUs (AMD EPYC).", "phono3py and FourPhonon, phonon Boltzmann transport with three-phonon scattering and randomly sampled four-phonon processes, after a fit of force constants to given forces (32 atoms, 175 three-phonon q-points): 4.6 min on 16 vCPUs (AMD EPYC).", "Together these used 57 vCPU-hours."]}}